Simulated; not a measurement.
{"formula": "CaAg2SnS4", "space_group": "I-42m", "property": "Seebeck coefficient against doping and temperature", "of": {"carriers": "holes"}, "method": {"name": "Boltzmann equation at a constant relaxation time, on r²SCAN's bands with spin–orbit coupling and without rVV10", "program": "The DFT code and BoltzTraP2 26.3.1", "known_error": "In our only tests with gaps over 1 eV in r²SCAN, on three oxides and TiCoSb, whose gaps reach 2.2 eV, it fell short of all 14 measured coefficients, typically by a third."}, "notes": ["BoltzTraP2 interpolated the bands from 166 k-points that symmetry leaves distinct, and misses further points near the edges by about 2 meV.", "Each mass is that of one parabolic band with as many holes and the same conductivity or Seebeck coefficient.", "The values without an axis are for grains of all orientations side by side.", "While one sign of carrier conducts, the coefficient depends on how the relaxation time changes with energy, and not on its length. The second set of values has scattering in proportion to the density of states, which in doped crystals missed measurements by more, nearly always falling short, and sometimes had the wrong sign.", "Doping only moves the Fermi level in the static crystal's bands, which is crude at 10²¹ per cm³. Phonon drag and polarons are left out, and whether the crystal can be so doped or so heated isn't calculated.", "The remaining notes are on the crystal's structure and ground state.", "r²SCAN+rVV10 puts Cu's and Ag's filled d levels too high, so such a compound's gap is typically 0.6 to 1.1 eV too narrow, and can close."], "caution": "Some of these results are doubtful; see the notes after them.", "values": {"net_doping_per_cm3": [1e+18, 1e+19, 1e+20, 1e+21], "seebeck_coefficient_microvolt_per_K": {"300 K": [592, 396, 220, 104], "600 K": [737, 539, 345, 175], "900 K": [800, 604, 407, 220]}, "seebeck_coefficient_with_scattering_by_density_of_states_microvolt_per_K": {"300 K": [487, 292, 115, 22], "600 K": [618, 420, 228, 75], "900 K": [620, 502, 308, 135]}, "seebeck_coefficient_by_axis_microvolt_per_K": {"a": {"300 K": [603, 407, 230, 113], "600 K": [753, 555, 361, 189], "900 K": [814, 619, 421, 232]}, "c": {"300 K": [576, 380, 201, 82], "600 K": [702, 504, 310, 138], "900 K": [759, 564, 367, 179]}}, "conductivity_over_relaxation_time_1e18_per_ohm_m_s": {"300 K": [0.027, 0.27, 2.5, 19], "600 K": [0.019, 0.19, 1.8, 15], "900 K": [0.014, 0.14, 1.4, 13]}, "conductivity_over_relaxation_time_by_axis_1e18_per_ohm_m_s": {"a": {"300 K": [0.025, 0.25, 2.4, 20], "600 K": [0.019, 0.19, 1.9, 17], "900 K": [0.015, 0.15, 1.5, 14]}, "c": {"300 K": [0.032, 0.31, 2.8, 18], "600 K": [0.018, 0.18, 1.7, 13], "900 K": [0.011, 0.11, 1.1, 9.0]}}, "undoped_seebeck_coefficient_microvolt_per_K": {"900 K": -536}, "undoped_seebeck_coefficient_with_scattering_by_density_of_states_microvolt_per_K": {"900 K": -764}, "undoped_seebeck_coefficient_by_axis_microvolt_per_K": {"a": {"900 K": -496}, "c": {"900 K": -612}}, "undoped_conductivity_over_relaxation_time_1e18_per_ohm_m_s": {"900 K": 0.0014}, "undoped_conductivity_over_relaxation_time_by_axis_1e18_per_ohm_m_s": {"a": {"900 K": 0.0014}, "c": {"900 K": 0.0015}}, "undoped_carriers_of_each_sign_per_cm3": {"900 K": 1.5e+16}, "fermi_level_below_the_valence_band_top_eV": {"300 K": [-0.11, -0.05, 0.02, 0.12], "600 K": [-0.3, -0.18, -0.06, 0.08], "900 K": [-0.52, -0.34, -0.16, 0.03]}, "conductivity_mass_in_electron_masses": {"300 K": [1.0, 1.0, 1.1, 1.5], "600 K": [1.5, 1.5, 1.6, 1.8], "900 K": [2.0, 2.0, 2.0, 2.3]}, "seebeck_mass_in_electron_masses": {"300 K": [2.1, 2.2, 2.4, 3.7], "600 K": [3.3, 3.3, 3.4, 3.9], "900 K": [3.6, 3.7, 3.7, 3.8]}, "highest_power_factor_over_relaxation_time_1e10_W_per_m_K2_s": {"300 K": 20, "600 K": 47, "900 K": 60}, "doping_at_that_power_factor_per_cm3": {"300 K": 1e+21, "600 K": 1e+21, "900 K": 1e+21}, "seebeck_coefficient_at_that_power_factor_microvolt_per_K": {"300 K": 104, "600 K": 175, "900 K": 220}, "gap_of_these_bands_eV": 1.41}, "structure": {"cell": {"a": 6.18, "c": 10.523}, "sites": [["Ag", "4d", 0, 0.5, 0.25], ["Ca", "2a", 0, 0, 0], ["Sn", "2b", 0, 0, 0.5], ["S", "8i", 0.2267, 0.2267, 0.3711]], "relaxed_in": "r²SCAN+rVV10", "starting_structure": "a calculated one, made by putting other elements into a structure from the Materials Project or the Crystallography Open Database and relaxing it with the learned potential PET-OMat"}, "ground_state": {"method": "r²SCAN+rVV10", "program": "dft", "energy_above_hull_meV_per_atom": 80, "magnetic_order": "none"}, "notes_on_the_results": {"notes": ["The bands have a gap of 1.41 eV, against a gap of 1.42 eV without spin–orbit coupling.", "Within 0.3 eV of their top, the valence bands have maxima at the zone-boundary point k = (0.5, 0.5, 0) (2 valleys), at Γ (one valley, 0.03 eV lower), at Γ (one valley, 0.09 eV lower), at Γ (one valley, 0.10 eV lower) and further off at other points. Here k is in the reciprocal axes of the conventional cell. Valleys with a barrier of under 15 meV between them count as one.", "At 900 K and light doping, the undoped crystal's own electrons and holes shrink the second set's values, which then hang on the gap.", "The undoped values hang on the gap, and the coefficient above all on the assumption that electrons and holes have the same relaxation time. At 900 K they hold only for a perfect crystal, since a real one's defects can outnumber so few carriers. At 900 K the coefficient can be tens of μV/K off, since the sums count no state over 18 kT from the Fermi level. At 300 and 600 K the gap is too wide for the sums to give them.", "The highest power factor is sought among the dopings of 10¹⁷ to 10²¹ per cm³ that give the coefficient the carriers' own sign, and leave the Fermi level within 0.5 eV of the gap. At 300, 600 and 900 K it is still rising at one of those limits."]}, "run_times": {"this_property": ["r²SCAN single point, 2 runs (8 atoms): 3 s (75 k-points) and 10 s (200 k-points) on 4 vCPUs.", "r²SCAN single point with band energies, 3 runs (8 atoms, 75 k-points): from 6 s (bands at 14 k-points) to 21 s (bands at 50 k-points) on 4 vCPUs, summing to 34 s.", "r²SCAN+SOC single point with band energies, 3 runs (8 atoms, 75 k-points): from 12 s (bands at 27 k-points) to 53 s (bands at 48 k-points) on 16 vCPUs, summing to 82 s.", "BoltzTraP2, band interpolation and Boltzmann transport (8 atoms, 12 bands, 166 irreducible k-points): 8 s on 4 vCPUs (Intel Xeon).", "BoltzTraP2, band interpolation and search for valleys (8 atoms, 12 bands, 166 irreducible k-points): 4 s on 4 vCPUs (Intel Xeon).", "Together these used 26 vCPU-minutes."]}}